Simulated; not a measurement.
{"material": "GaN with Zn on 33.3% of the cation sites and Nb on 16.7% of the cation sites, stress-free", "wanted": "its permittivity, stiffness and piezoelectric constants", "series": ["GaN with 16 X on cation sites and 8 Nb on cation sites, in a cell of 48 formula units, stress-free: the element X changes", "GaN with 2n Zn on cation sites and n Nb on cation sites, in a cell of 48 formula units, stress-free: the number n changes", "GaN with 16 Zn on cation sites and 8 X on cation sites, in a cell of 48 formula units, stress-free: the element X changes"], "method": "Plane-wave PAW DFT in our DFT code, at 0 K, in a neutral periodic cell of 48 formula units, Ga24Zn16Nb8N48, with a smooth cutoff centred at 570 eV (510 in HSE06). Structures were searched with the learned potential PET-MAD, and relaxed on the forces of r²SCAN+rVV10. The cations are in one fixed quasi-random arrangement. The cell's a and c are relaxed, and it keeps its hexagonal shape. Values in r²SCAN, PBEsol, LDA and HSE06 are each relaxed again in that functional, on its own lattice. Gaps are between the last filled and the first empty level on four k-points that include Γ, after a search for lower electronic states. Optical permittivities and Born charges are by perturbation theory, on k-points that our DFT code refines. The ions' harmonic response, the stiffness and the Berry phases are by finite differences on a shifted 2×2×2 k-mesh, and in HSE06 on those four points.", "definitions": "Permittivities are relative and at fixed strain, stiffnesses are at fixed field, and piezoelectric constants are the proper ones. All are those of one domain, with no part from moving walls, hopping defects or a change of phase. Axis 3 is c, from a cation to the anion that it bonds along c, and the tensors are averaged about it. d33f = e33/C33 and e31f = e31 − e33·C13/C33 are a clamped film's, kt² = e33²/(e33² + ε₀·ε33·C33), and the sound speed is the longitudinal one at open circuit. The effective polar frequency is that at which one vibration with all the Born charges' strength would give the ions' part of the permittivity. The shifts are means along axis 3, for a field or a strain along it, and linearity is tested only there. Coordinations are Hoppe's effective ones.", "known_errors": ["Mean errors of r²SCAN+rVV10 against measurements at room temperature, with marks that were set beforehand: undoped wurtzites' stiffness, 5% on 15 values (mark 10%); undoped wurtzites' piezoelectric constants, 17% on 6 values (mark 20%); undoped wurtzites' static permittivity, 8% on 5 values (mark 15%); d33 in wurtzite alloys other than AlScN, 57% on 4 values (mark 30%), which misses; their gain in d33, 37% on 6 changes with doping (mark 50%); wurtzites' optical permittivity, 12% on 11 values (mark 10%) and 37% on 5 changes with doping (mark 50%), which misses.", "For GaN alone, the sizes were off by these amounts: static permittivity +0 to +1% (2 values); stiffness −2 to +5% (5 values); optical permittivity +1% (1 value).", "Most alloys' measured values are films' or resonators', and laboratories differ by up to about half, so that error may not all be the method's. Strained films, GaN's piezoelectric constants and hosts other than AlN, GaN and ZnO weren't checked against measurements.", "Against denser k-meshes, in three alloys, the semilocal permittivities, stiffnesses and e33 moved by 0.2% at most, and the shears' e by under 2%.", "In 8 polar cells VASP, along our DFT code's patterns of shifts, differed on average by 12.6% in the ions' part of ε33, 1.2% in e33 and 0.3% in C33.", "In 12 nitride alloys, the standard deviation between two or three quasi-random arrangements was 0 to 8% in e33, 1 to 12% in d33f and 0 to 5% in ε33."], "phases": {"wurtzite": {"static_permittivity_33": {"r²SCAN+rVV10": 15.35, "r²SCAN": 15.45, "PBEsol": 16.69, "LDA": 16.35, "HSE06": 14.97}, "static_permittivity_11": {"r²SCAN+rVV10": 12.25, "r²SCAN": 12.37, "PBEsol": 13.18, "LDA": 12.75, "HSE06": 11.84}, "optical_permittivity_33": {"r²SCAN+rVV10": 7.02, "r²SCAN": 6.95, "PBEsol": 7.87, "LDA": 7.84, "HSE06": 6.15}, "optical_permittivity_11": {"r²SCAN+rVV10": 6.64, "r²SCAN": 6.58, "PBEsol": 7.4, "LDA": 7.33, "HSE06": 5.9}, "e33_C_per_m2": {"r²SCAN+rVV10": 1.47, "r²SCAN": 1.29, "PBEsol": 1.48, "LDA": 1.72, "HSE06": 1.19}, "e31_C_per_m2": {"r²SCAN+rVV10": -0.42, "r²SCAN": -0.38, "PBEsol": -0.44, "LDA": -0.48, "HSE06": -0.35}, "e15_C_per_m2": {"r²SCAN+rVV10": -0.17, "r²SCAN": -0.14, "PBEsol": -0.16, "LDA": -0.19, "HSE06": -0.13}, "d33_pm_per_V": {"r²SCAN+rVV10": 8.5, "r²SCAN": 7.4, "PBEsol": 9.2, "LDA": 10.3, "HSE06": 6.8}, "d31_pm_per_V": {"r²SCAN+rVV10": -3.2, "r²SCAN": -2.8, "PBEsol": -3.5, "LDA": -3.9, "HSE06": -2.5}, "d15_pm_per_V": {"r²SCAN+rVV10": -2.6, "r²SCAN": -2.0, "PBEsol": -2.5, "LDA": -2.8, "HSE06": -1.8}, "d33f_pm_per_V": {"r²SCAN+rVV10": 5.82, "r²SCAN": 5.16, "PBEsol": 6.2, "LDA": 6.86, "HSE06": 4.84}, "e31f_C_per_m2": {"r²SCAN+rVV10": -1.04, "r²SCAN": -0.89, "PBEsol": -1.07, "LDA": -1.25, "HSE06": -0.82}, "thickness_coupling_kt2_percent": {"r²SCAN+rVV10": 5.9, "r²SCAN": 4.7, "PBEsol": 5.8, "LDA": 7.6, "HSE06": 4.2}, "C33_GPa": {"r²SCAN+rVV10": 252, "r²SCAN": 251, "PBEsol": 238, "LDA": 251, "HSE06": 247}, "C11_GPa": {"r²SCAN+rVV10": 279, "r²SCAN": 276, "PBEsol": 265, "LDA": 284, "HSE06": 278}, "C12_GPa": {"r²SCAN+rVV10": 131, "r²SCAN": 126, "PBEsol": 125, "LDA": 136, "HSE06": 124}, "C13_GPa": {"r²SCAN+rVV10": 105, "r²SCAN": 100, "PBEsol": 101, "LDA": 112, "HSE06": 98}, "C44_GPa": {"r²SCAN+rVV10": 67, "r²SCAN": 68, "PBEsol": 63, "LDA": 66, "HSE06": 71}, "sound_speed_along_c_km_per_s": {"r²SCAN+rVV10": 6.69, "r²SCAN": 6.66, "PBEsol": 6.51, "LDA": 6.64, "HSE06": 6.6}, "gap_eV": {"r²SCAN+rVV10": 1.0, "r²SCAN": 1.03, "PBEsol": 0.8, "LDA": 0.73, "HSE06": 2.0}, "lattice_constants_A": {"r²SCAN+rVV10": [3.259, 5.204], "r²SCAN": [3.267, 5.221], "PBEsol": [3.258, 5.205], "LDA": [3.228, 5.153], "HSE06": [3.271, 5.221]}, "what_explains_them_in_r²SCAN+rVV10": {"c_over_a": 1.597, "mean_u": 0.3816, "least_and_most_buckling_of_a_column_A": [0.52, 0.72], "volume_per_cation_site_A3": 23.93, "density_g_per_cm3": 5.978, "by_element": {"Ga": {"coordination": 3.9, "bond_A": 1.947, "bader_charge_e": 1.66, "born_charge_11_33_e": [2.81, 2.89], "shift_against_N_pm_per_MV_per_cm": 0.34, "shift_against_N_pm_per_percent_of_strain": 0.95}, "Nb": {"coordination": 3.9, "bond_A": 1.952, "bader_charge_e": 2.35, "born_charge_11_33_e": [4.13, 4.74], "shift_against_N_pm_per_MV_per_cm": 0.37, "shift_against_N_pm_per_percent_of_strain": 1.99}, "Zn": {"coordination": 3.8, "bond_A": 2.018, "bader_charge_e": 1.12, "born_charge_11_33_e": [1.94, 2.12], "shift_against_N_pm_per_MV_per_cm": 0.42, "shift_against_N_pm_per_percent_of_strain": 0.92}, "N": {"coordination": 3.9, "bond_A": 1.972, "bader_charge_e": -1.59, "born_charge_11_33_e": [-2.74, -2.94]}}, "largest_shear_stress_that_the_held_shape_leaves_GPa": 0.5, "effective_polar_frequency_11_33_per_cm": [502, 440], "ions'_part_of_the_permittivity_33": {"linear": 8.33, "between fields of ±1 MV/cm": 8.33}, "with_the_ions_clamped": {"e33_C_per_m2": -0.95, "C33_GPa": 402}, "ions'_part_of_e33_C_per_m2": {"linear": 2.41, "between strains of ±0.5%": 2.41}}, "second_code": {"method": "VASP 6.6.1, in r²SCAN+rVV10 at 600 eV on a shifted 2×2×2 k-mesh, from its own forces, stresses and Berry phases at our DFT code's structure, with the ions free only along our DFT code's patterns of shifts", "no_result": "VASP's electrons didn't converge."}}}, "changes": {"from": "GaN, stress-free", "the wurtzite phase's static permittivity along c": {"r²SCAN+rVV10": 4.81, "r²SCAN": 4.82, "PBEsol": 5.5, "LDA": 5.65, "HSE06": 4.69, "methods_agree_on_the_sign": "yes"}, "the wurtzite phase's e33, in C/m²": {"r²SCAN+rVV10": 0.68, "r²SCAN": 0.56, "PBEsol": 0.73, "LDA": 0.91, "HSE06": 0.42, "methods_agree_on_the_sign": "yes"}, "the wurtzite phase's d33 with its plane clamped, in pm/V": {"r²SCAN+rVV10": 3.86, "r²SCAN": 3.34, "PBEsol": 4.24, "LDA": 4.88, "HSE06": 2.92, "methods_agree_on_the_sign": "yes"}, "the wurtzite phase's thickness coupling kt², in %": {"r²SCAN+rVV10": 4.3, "r²SCAN": 3.3, "PBEsol": 4.3, "LDA": 5.9, "HSE06": 2.6, "methods_agree_on_the_sign": "yes"}, "the wurtzite phase's C33, in GPa": {"r²SCAN+rVV10": -152, "r²SCAN": -148, "PBEsol": -144, "LDA": -158, "HSE06": -154, "methods_agree_on_the_sign": "yes"}}, "r²SCAN+rVV10_structure_of_the_wurtzite_phase": {"cell_A": [[9.776, 0.0, 0.0], [0.0, 11.288, 0.0], [0.0, 0.0, 10.407]], "fractional_positions": {"Ga": "0.9900 0.0023 0.9954; 0.1656 0.2549 0.9949; 0.9921 0.0006 0.5031; 0.1693 0.2567 0.5000; 0.9946 0.1721 0.7559; 0.1597 0.4210 0.7584; 0.9976 0.6591 0.2428; 0.9975 0.4914 0.5020; 0.9828 0.6566 0.7581; 0.3337 0.1638 0.2564; 0.5000 0.4172 0.2538; 0.4995 0.2540 0.4985; 0.4955 0.9226 0.2567; 0.5136 0.9148 0.7585; 0.8300 0.2547 0.9866; 0.6642 0.9969 0.5037; 0.8309 0.2544 0.5051; 0.6708 0.1621 0.7575; 0.8293 0.4176 0.7521; 0.6655 0.4970 0.9917; 0.8342 0.9160 0.2533; 0.6684 0.4952 0.5044; 0.8297 0.7501 0.5036; 0.6739 0.6618 0.7573", "Nb": "0.0043 0.1683 0.2467; 0.1641 0.7490 0.4878; 0.1621 0.9190 0.7502; 0.3348 0.1702 0.7476; 0.3321 0.6661 0.2388; 0.3389 0.6626 0.7559; 0.6647 0.1664 0.2425; 0.6713 0.6651 0.2422", "Zn": "0.1610 0.4218 0.2533; 0.9986 0.5009 0.0011; 0.1595 0.7491 0.9952; 0.1717 0.9211 0.2458; 0.3422 0.0002 0.0046; 0.5054 0.2546 0.9937; 0.3399 0.0023 0.4950; 0.5068 0.4187 0.7600; 0.3316 0.4911 0.9964; 0.5113 0.7543 0.9886; 0.3335 0.4889 0.5023; 0.5090 0.7539 0.5023; 0.6673 0.9975 0.9937; 0.8381 0.4239 0.2538; 0.8386 0.7501 0.9913; 0.8249 0.9116 0.7607", "N": "0.9949 0.0044 0.1919; 0.1698 0.2419 0.1861; 0.9992 0.1658 0.4377; 0.1598 0.4146 0.4453; 0.0061 0.0099 0.6888; 0.1628 0.2509 0.6900; 0.9998 0.1690 0.9432; 0.1636 0.4109 0.9387; 0.9988 0.5033 0.1920; 0.1630 0.7476 0.1999; 0.9966 0.6652 0.4416; 0.1564 0.9147 0.4521; 0.9972 0.4970 0.6887; 0.1668 0.7479 0.6823; 0.0030 0.6656 0.9338; 0.1586 0.9263 0.9300; 0.3386 0.0048 0.1963; 0.4978 0.2497 0.2002; 0.3319 0.1745 0.4437; 0.5077 0.4149 0.4392; 0.3330 0.9988 0.6970; 0.5041 0.2435 0.6865; 0.3278 0.1717 0.9277; 0.5030 0.4193 0.9477; 0.3391 0.5026 0.1982; 0.5025 0.7553 0.1958; 0.3310 0.6698 0.4299; 0.5063 0.9184 0.4393; 0.3256 0.5020 0.6963; 0.5052 0.7475 0.6950; 0.3331 0.6678 0.9352; 0.4992 0.9186 0.9367; 0.6672 0.0006 0.2029; 0.8355 0.2459 0.1861; 0.6695 0.1668 0.4347; 0.8318 0.4133 0.4460; 0.6638 0.0032 0.6867; 0.8324 0.2484 0.6901; 0.6722 0.1678 0.9413; 0.8286 0.4144 0.9365; 0.6615 0.5014 0.1898; 0.8367 0.7527 0.2013; 0.6747 0.6600 0.4301; 0.8329 0.9166 0.4419; 0.6712 0.5023 0.6871; 0.8326 0.7453 0.6857; 0.6715 0.6596 0.9418; 0.8377 0.9186 0.9481"}}, "run_times": ["one phase's search with PET-MAD, and its r²SCAN+rVV10 relaxations in our DFT code, 2 runs (96 atoms): 89 to 252 s each on 8 vCPUs (AMD EPYC).", "r²SCAN+rVV10 relaxations and responses to fields and strains, for 1 phase, in our DFT code (96 atoms): 119 s on one H200.", "the phases relaxed again in r²SCAN, in our DFT code, with steps from PET-MAD (96 atoms): 88 s on 8 vCPUs (AMD EPYC).", "r²SCAN relaxations and responses to fields and strains, for 1 phase, in our DFT code (96 atoms): 95 s on one H200.", "the phases relaxed again in PBEsol, in our DFT code, with steps from PET-MAD (96 atoms): 51 s on 8 vCPUs (AMD EPYC).", "PBEsol relaxations and responses to fields and strains, for 1 phase, in our DFT code (96 atoms): 89 s on one H200.", "the phases relaxed again in LDA, in our DFT code, with steps from PET-MAD (96 atoms): 68 s on 8 vCPUs (AMD EPYC).", "LDA relaxations and responses to fields and strains, for 1 phase, in our DFT code (96 atoms): 64 s on one H200.", "HSE06 relaxations and responses to fields and strains, for 1 phase, in our DFT code (96 atoms): 200 s on one H200."]}